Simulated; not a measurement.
{"series": "Ions by the loss of OEt from MMe2(OEt), in the gas", "what_changes": "the central atom, M", "about": "These values are gathered from the members' own records, and the series may have further members that aren't given here. A pair of members is compared in the methods that have both. The methods disagree on it if two put it in opposite orders, each by more than any stated margin, and it's otherwise too close to tell if one is within that margin. Signs are counted likewise. A percentage is null where the mean size is within the margin. Agreement between methods doesn't show that they're right.", "quantities": [{"quantity": "the threshold at 0 K of dissociative attachment, with the electron on what is lost, in eV", "methods_and_checks": ["A threshold is the least energy that an electron has to bring for the parts at rest, with no barrier or resonance calculated, and a negative one means that the step gives out energy. Single points in PySCF, in a triple-zeta basis with diffuse functions (quadruple zeta for CCSD(T)), on ωB97X-D3(BJ) structures, with a shared spin–orbit shift and, unless the value is vertical, zero-point energy. A member may never have been made. Each ion has the lowest form that any start reached. Other isomers weren't searched for, and may lie lower. Thresholds of attachment aren't checked against measurements."], "members": [{"member": "e⁻ + BMe2(OEt) → BMe2 + OEt⁻", "ωB97M-V": 4.29, "PBE0-D3(BJ)": 4.1, "r²SCAN-D4": 3.95, "B2GP-PLYP-D3(BJ)": 4.19, "CCSD(T)": 4.24}, {"member": "e⁻ + AlMe2(OEt) → AlMe2 + OEt⁻", "ωB97M-V": 3.47, "PBE0-D3(BJ)": 3.22, "r²SCAN-D4": 3.19, "B2GP-PLYP-D3(BJ)": 3.39, "CCSD(T)": 3.43}, {"member": "e⁻ + GaMe2(OEt) → GaMe2 + OEt⁻", "ωB97M-V": 2.46, "PBE0-D3(BJ)": 2.38, "r²SCAN-D4": 2.34, "B2GP-PLYP-D3(BJ)": 2.52, "CCSD(T)": 2.57}, {"member": "e⁻ + SiMe2(OEt) → SiMe2 + OEt⁻", "ωB97M-V": 2.02, "PBE0-D3(BJ)": 2.26, "r²SCAN-D4": 2.33, "B2GP-PLYP-D3(BJ)": 2.22, "CCSD(T)": 2.12}], "agreement": {"margin": 0.05, "all methods": {"on_each_member's_sign": {"agree": 4, "disagree": 0}, "on_each_pair's_order": {"agree": 5, "disagree": 0, "too_close_to_tell": 1}}, "PBE0-D3(BJ) against ωB97M-V": {"on_each_member's_sign": {"agree": 4, "disagree": 0}, "on_each_pair's_order": {"agree": 6, "disagree": 0}, "mean_difference": -0.07, "mean_absolute_difference_as_percent_of_the_mean_size": 6.2, "mean_absolute_difference_in_changes_between_members_as_percent_of_their_mean_size": 20.2}, "r²SCAN-D4 against ωB97M-V": {"on_each_member's_sign": {"agree": 4, "disagree": 0}, "on_each_pair's_order": {"agree": 5, "disagree": 0, "too_close_to_tell": 1}, "mean_difference": -0.108, "mean_absolute_difference_as_percent_of_the_mean_size": 8.6, "mean_absolute_difference_in_changes_between_members_as_percent_of_their_mean_size": 27.0}, "B2GP-PLYP-D3(BJ) against ωB97M-V": {"on_each_member's_sign": {"agree": 4, "disagree": 0}, "on_each_pair's_order": {"agree": 6, "disagree": 0}, "mean_difference": 0.02, "mean_absolute_difference_as_percent_of_the_mean_size": 3.6, "mean_absolute_difference_in_changes_between_members_as_percent_of_their_mean_size": 13.3}, "CCSD(T) against ωB97M-V": {"on_each_member's_sign": {"agree": 4, "disagree": 0}, "on_each_pair's_order": {"agree": 6, "disagree": 0}, "mean_difference": 0.03, "mean_absolute_difference_as_percent_of_the_mean_size": 2.5, "mean_absolute_difference_in_changes_between_members_as_percent_of_their_mean_size": 7.9}}}, {"quantity": "the threshold at 0 K of dissociative ionisation, in eV", "methods_and_checks": ["A threshold is the least energy that an electron has to bring for the parts at rest, with no barrier or resonance calculated, and a negative one means that the step gives out energy. Single points in PySCF, in a triple-zeta basis with diffuse functions (quadruple zeta for CCSD(T)), on ωB97X-D3(BJ) structures, with a shared spin–orbit shift and, unless the value is vertical, zero-point energy. A member may never have been made. Each ion has the lowest form that any start reached. Other isomers weren't searched for, and may lie lower. The check that follows covers only the members that are marked as within it. On 16 measured thresholds of dissociative ionisation (of halomethanes, three hydrides and three carbonyls), ωB97M-V is off by a mean of 0.25 eV (2.1%), which passes the limit of 3% that was set beforehand, as do its trends."], "members": [{"member": "e⁻ + BMe2(OEt) → BMe2⁺ + OEt + 2 e⁻", "note": "OEt keeps 1 imaginary mode, of up to 64i cm⁻¹, which pushing the atoms that way didn't remove.", "ωB97M-V": 11.7, "PBE0-D3(BJ)": 11.64, "r²SCAN-D4": 11.56, "B2GP-PLYP-D3(BJ)": 11.79, "CCSD(T)": 11.97}, {"member": "e⁻ + AlMe2(OEt) → AlMe2⁺ + OEt + 2 e⁻", "note": "OEt keeps 1 imaginary mode, of up to 64i cm⁻¹, which pushing the atoms that way didn't remove.", "ωB97M-V": 11.01, "PBE0-D3(BJ)": 10.88, "r²SCAN-D4": 10.95, "B2GP-PLYP-D3(BJ)": 11.1, "CCSD(T)": 11.25}, {"member": "e⁻ + GaMe2(OEt) → GaMe2⁺ + OEt + 2 e⁻", "note": "OEt keeps 1 imaginary mode, of up to 64i cm⁻¹, which pushing the atoms that way didn't remove.", "ωB97M-V": 9.89, "PBE0-D3(BJ)": 9.75, "r²SCAN-D4": 9.84, "B2GP-PLYP-D3(BJ)": 10.0, "CCSD(T)": 10.18}, {"member": "e⁻ + SiMe2(OEt) → SiMe2⁺ + OEt + 2 e⁻", "note": "OEt keeps 1 imaginary mode, of up to 64i cm⁻¹, which pushing the atoms that way didn't remove.", "ωB97M-V": 11.31, "PBE0-D3(BJ)": 11.29, "r²SCAN-D4": 11.31, "B2GP-PLYP-D3(BJ)": 11.46, "CCSD(T)": 11.62}], "agreement": {"margin": 0.05, "all methods": {"on_each_member's_sign": {"agree": 4, "disagree": 0}, "on_each_pair's_order": {"agree": 6, "disagree": 0}}, "PBE0-D3(BJ) against ωB97M-V": {"on_each_member's_sign": {"agree": 4, "disagree": 0}, "on_each_pair's_order": {"agree": 6, "disagree": 0}, "mean_difference": -0.0875, "mean_absolute_difference_as_percent_of_the_mean_size": 0.8, "mean_absolute_difference_in_changes_between_members_as_percent_of_their_mean_size": 7.5}, "r²SCAN-D4 against ωB97M-V": {"on_each_member's_sign": {"agree": 4, "disagree": 0}, "on_each_pair's_order": {"agree": 6, "disagree": 0}, "mean_difference": -0.0625, "mean_absolute_difference_as_percent_of_the_mean_size": 0.6, "mean_absolute_difference_in_changes_between_members_as_percent_of_their_mean_size": 7.5}, "B2GP-PLYP-D3(BJ) against ωB97M-V": {"on_each_member's_sign": {"agree": 4, "disagree": 0}, "on_each_pair's_order": {"agree": 6, "disagree": 0}, "mean_difference": 0.11, "mean_absolute_difference_as_percent_of_the_mean_size": 1.0, "mean_absolute_difference_in_changes_between_members_as_percent_of_their_mean_size": 3.5}, "CCSD(T) against ωB97M-V": {"on_each_member's_sign": {"agree": 4, "disagree": 0}, "on_each_pair's_order": {"agree": 6, "disagree": 0}, "mean_difference": 0.277, "mean_absolute_difference_as_percent_of_the_mean_size": 2.5, "mean_absolute_difference_in_changes_between_members_as_percent_of_their_mean_size": 4.0}}}, {"quantity": "the threshold at 0 K of dissociative attachment, with the electron on what remains, in eV", "methods_and_checks": ["A threshold is the least energy that an electron has to bring for the parts at rest, with no barrier or resonance calculated, and a negative one means that the step gives out energy. Single points in PySCF, in a triple-zeta basis with diffuse functions (quadruple zeta for CCSD(T)), on ωB97X-D3(BJ) structures, with a shared spin–orbit shift and, unless the value is vertical, zero-point energy. A member may never have been made. Each ion has the lowest form that any start reached. Other isomers weren't searched for, and may lie lower. Thresholds of attachment aren't checked against measurements."], "members": [{"member": "e⁻ + BMe2(OEt) → BMe2⁻ + OEt", "note": "OEt keeps 1 imaginary mode, of up to 64i cm⁻¹, which pushing the atoms that way didn't remove.", "ωB97M-V": 5.78, "PBE0-D3(BJ)": 5.67, "r²SCAN-D4": 5.6, "B2GP-PLYP-D3(BJ)": 5.84, "CCSD(T)": 5.73}, {"member": "e⁻ + AlMe2(OEt) → AlMe2⁻ + OEt", "note": "OEt keeps 1 imaginary mode, of up to 64i cm⁻¹, which pushing the atoms that way didn't remove.", "ωB97M-V": 4.09, "PBE0-D3(BJ)": 3.91, "r²SCAN-D4": 3.97, "B2GP-PLYP-D3(BJ)": 4.2, "CCSD(T)": 4.1}, {"member": "e⁻ + GaMe2(OEt) → GaMe2⁻ + OEt", "note": "OEt keeps 1 imaginary mode, of up to 64i cm⁻¹, which pushing the atoms that way didn't remove.", "ωB97M-V": 3.03, "PBE0-D3(BJ)": 2.95, "r²SCAN-D4": 2.95, "B2GP-PLYP-D3(BJ)": 3.19, "CCSD(T)": 3.17}, {"member": "e⁻ + SiMe2(OEt) → SiMe2⁻ + OEt", "note": "OEt keeps 1 imaginary mode, of up to 64i cm⁻¹, which pushing the atoms that way didn't remove.", "ωB97M-V": 3.25, "PBE0-D3(BJ)": 3.17, "r²SCAN-D4": 3.17, "B2GP-PLYP-D3(BJ)": 3.41, "CCSD(T)": 3.33}], "agreement": {"margin": 0.05, "all methods": {"on_each_member's_sign": {"agree": 4, "disagree": 0}, "on_each_pair's_order": {"agree": 6, "disagree": 0}}, "PBE0-D3(BJ) against ωB97M-V": {"on_each_member's_sign": {"agree": 4, "disagree": 0}, "on_each_pair's_order": {"agree": 6, "disagree": 0}, "mean_difference": -0.112, "mean_absolute_difference_as_percent_of_the_mean_size": 2.8, "mean_absolute_difference_in_changes_between_members_as_percent_of_their_mean_size": 3.6}, "r²SCAN-D4 against ωB97M-V": {"on_each_member's_sign": {"agree": 4, "disagree": 0}, "on_each_pair's_order": {"agree": 6, "disagree": 0}, "mean_difference": -0.115, "mean_absolute_difference_as_percent_of_the_mean_size": 2.8, "mean_absolute_difference_in_changes_between_members_as_percent_of_their_mean_size": 3.7}, "B2GP-PLYP-D3(BJ) against ωB97M-V": {"on_each_member's_sign": {"agree": 4, "disagree": 0}, "on_each_pair's_order": {"agree": 6, "disagree": 0}, "mean_difference": 0.123, "mean_absolute_difference_as_percent_of_the_mean_size": 3.0, "mean_absolute_difference_in_changes_between_members_as_percent_of_their_mean_size": 3.9}, "CCSD(T) against ωB97M-V": {"on_each_member's_sign": {"agree": 4, "disagree": 0}, "on_each_pair's_order": {"agree": 6, "disagree": 0}, "mean_difference": 0.045, "mean_absolute_difference_as_percent_of_the_mean_size": 1.7, "mean_absolute_difference_in_changes_between_members_as_percent_of_their_mean_size": 7.0}}}]}